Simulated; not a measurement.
{"series": "Ir(PF3)*, on the clean faces of conductors", "what_changes": "the face", "about": "These values are gathered from the members' own records, and the series may have further members that aren't given here. A pair of members is compared in the methods that have both. The methods disagree on it if two put it in opposite orders, each by more than any stated margin, and it's otherwise too close to tell if one is within that margin. Signs are counted likewise. A percentage is null where the mean size is within the margin. Agreement between methods doesn't show that they're right.", "quantities": [{"quantity": "the energy of Ir(solid) + 3 HF(g) + PH3(g) → Ir(PF3)* + 3 H2(g), in eV", "methods_and_checks": ["Plane-wave PAW DFT. rev-vdW-DF2 made the structures and vibrations, from starts that learned potentials proposed, and r²SCAN+rVV10, optB88-vdW and RPBE are single points on those structures. optB88-vdW is close kin to rev-vdW-DF2, so their agreement shows little, and RPBE has no dispersion, so it binds large fragments too weakly. A star marks what is adsorbed. Each fragment is alone in its cell on a clean face, where a film that grows is crowded and rough. Energies are electronic, with no zero-point energy unless they say so. Against 9 binding energies of H, O and small molecules on Ru, Rh and Ir, derived from measurements, the mean absolute error was 0.33 eV (29% of the mean size) in rev-vdW-DF2, 0.49 (43%) in r²SCAN+rVV10, 0.33 (29%) in optB88-vdW and 0.29 (25%) in RPBE. In rev-vdW-DF2, all of them were too strong. RPBE's error is mostly that of NH₃ and two alkanes, which it binds too weakly or not at all. In rev-vdW-DF2, 7 differences between them of over 0.2 eV (0.61 on average) were 25% off, and 100% had the right sign. So rev-vdW-DF2 missed our pass mark (0.2 eV and 25%, with differences under 50% off and 85% right in sign). Trends between faces are barely tested. No measured case had a halogen, a precursor or a large ligand, or was on Mo or a compound. In all 26 whole reactions that were checked against tabulated enthalpies (of metal halides, carbonyls and RuO₄), all four methods put the way from the gaseous precursor to the film too far uphill, by a mean 1.6 to 1.9 eV a molecule (47% to 57% of the mean size). Their spread doesn't show this error, and how it's shared among the steps is unknown."], "members": [{"member": "Ir(111)", "rev-vdW-DF2": -1.5, "r²SCAN+rVV10": -1.84, "optB88-vdW": -1.73, "RPBE": -0.84}, {"member": "IrAl(110)", "rev-vdW-DF2": -1.72, "r²SCAN+rVV10": -2.01, "optB88-vdW": -1.99, "RPBE": -1.05}, {"member": "IrSi(011)", "rev-vdW-DF2": -2.41, "r²SCAN+rVV10": -2.76, "optB88-vdW": -2.58, "RPBE": -1.65}], "agreement": {"margin": 0.05, "all methods but RPBE": {"on_each_member's_sign": {"agree": 3, "disagree": 0}, "on_each_pair's_order": {"agree": 3, "disagree": 0}}, "all methods": {"on_each_member's_sign": {"agree": 3, "disagree": 0}, "on_each_pair's_order": {"agree": 3, "disagree": 0}}, "r²SCAN+rVV10 against rev-vdW-DF2": {"on_each_member's_sign": {"agree": 3, "disagree": 0}, "on_each_pair's_order": {"agree": 3, "disagree": 0}, "mean_difference": -0.327, "mean_absolute_difference_as_percent_of_the_mean_size": 17.4, "mean_absolute_difference_in_changes_between_members_as_percent_of_their_mean_size": 6.6}, "optB88-vdW against rev-vdW-DF2": {"on_each_member's_sign": {"agree": 3, "disagree": 0}, "on_each_pair's_order": {"agree": 3, "disagree": 0}, "mean_difference": -0.223, "mean_absolute_difference_as_percent_of_the_mean_size": 11.9, "mean_absolute_difference_in_changes_between_members_as_percent_of_their_mean_size": 11.0}, "RPBE against rev-vdW-DF2": {"on_each_member's_sign": {"agree": 3, "disagree": 0}, "on_each_pair's_order": {"agree": 3, "disagree": 0}, "mean_difference": 0.697, "mean_absolute_difference_as_percent_of_the_mean_size": 37.1, "mean_absolute_difference_in_changes_between_members_as_percent_of_their_mean_size": 11.0}}}]}